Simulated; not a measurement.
{"formula": "BaSrTiO4", "space_group": "I4mm", "property": "band gap", "method": {"name": "HSE06, without phonons or spin–orbit coupling, but for the values that name the coupling", "program": "dft", "known_error": "In our tests on 25 oxides of early transition metals to which it gave 2 to 4 eV, HSE06 missed the measured gap, mostly an edge of absorption, by 0.4 eV on average, and was usually too wide."}, "notes": ["HSE06's band edges were sought on its k-mesh, at points where the ground state's bands lie at or near their edges, and where its own levels pointed to a narrower gap. So a place that symmetry doesn't fix is usually taken from those bands, and is only rough.", "Coordinates of k are in the reciprocal axes of the conventional cell."], "values": {"band_gap_eV": 3.44, "gap_type": "indirect", "valence_top_at": "near k = (0.27, 0, 0)", "conduction_bottom_at": "Γ", "least_direct_gap_eV": 3.59, "least_direct_gap_at": "zone-boundary point k = (0, 0, 1)", "band_gap_with_spin_orbit_eV": 3.42}, "structure": {"cell": {"a": 3.95, "c": 13}, "sites": [["Ba", "2a", 0, 0, 0], ["Sr", "2a", 0, 0, 0.2888], ["Ti", "2a", 0, 0, 0.6498], ["O", "2a", 0, 0, 0.4952], ["O", "2a", 0, 0, 0.8003], ["O", "4b", 0, 0.5, 0.1524]], "relaxed_in": "r²SCAN", "starting_structure": "a calculated one from the Alexandria database"}, "ground_state": {"method": "r²SCAN", "program": "dft", "energy_above_hull_meV_per_atom": 24, "band_gap_eV": 2.34, "magnetic_order": "none"}, "notes_on_the_results": {"notes": ["The gap with spin–orbit coupling is HSE06's, less the 0.02 eV that the coupling takes from the gap in r²SCAN on this structure."]}, "run_times": {"this_property": ["HSE06 single point with band energies (7 atoms, 147 k-points, bands at 5 k-points): 24 s on 16 vCPUs (AMD EPYC).", "r²SCAN+SOC single point with band energies (7 atoms, 100 k-points, with a search for the band edges over many further k-points): 13 s on 16 vCPUs (AMD EPYC).", "Together these used 9.9 vCPU-minutes.", "Of these, the runs added for a study of the band edges with spin–orbit coupling (methods run: r²SCAN+SOC) used 3.5 vCPU-minutes.", "A calculation may also rest on runs that weren't added for it."]}}